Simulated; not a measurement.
{"formula": "PaTaO5", "space_group": "C2/c", "property": "relaxed structure and formation energy", "method": {"name": "r²SCAN", "program": "dft", "known_error": "On compounds of Pa to Cm in our tests, with or without rVV10, it missed over 50 measured formation enthalpies by 0.07 to 0.08 eV per atom and 147 volumes by 2.2% on average."}, "notes": ["A learned potential took the relaxation's first steps, and DFT finished it. No distortion of lower symmetry was looked for, except any that an order of spins or orbitals brings, so the crystal may be unstable against one.", "The values with spin–orbit coupling rest on a further run, with no atom moved. All the others leave it out. With Pa to Cm we haven't tested the coupling's effect on the formation energy against measurement, and it can differ much between functionals and between programs.", "The hull is built from a list of measured and predicted phases of these elements, in the same method. Most of those were relaxed by a learned potential and then loosely by DFT, which in a few left the potential's cell as it was.", "In our tests the cohesive energies of 22 transition metals missed by 0.4 eV per atom on average, and a compound carries its elements' errors in proportion.", "In our tests the cohesive energies of Th to Cm missed by up to 1 eV per atom.", "A label such as O1 counts that element's sites, in the structure's order.", "The formation energy is relative to tetragonal Pa, bcc Ta and O₂ molecules.", "Our list of phases has no other structure of this formula, so none was compared.", "Few compounds of Pa have been made, so a missing competing phase is likelier than usual.", "Protactinium has no stable isotope, so this crystal is radioactive.", "Where empty 5f levels set the gap, that in r²SCAN can be far narrower than a hybrid functional's, and we haven't tested it against measurement.", "With spin–orbit coupling a gap in r²SCAN is usually too narrow, so it needn't be nearer the real one than the gap without."], "structure": {"cell": {"a": 8.866, "b": 6.5, "c": 7.631, "beta": 115.43}, "sites": [["Pa", "4e", 0, 0.4582, 0.25], ["Ta", "4a", 0, 0, 0], ["O", "4e", 0, 0.0784, 0.25], ["O", "8f", 0.0107, 0.2995, 0.9675], ["O", "8f", 0.2467, 0.0234, 0.6268]], "relaxed_in": "r²SCAN", "before_relaxation": {"source": "a calculated one from the Alexandria database", "space_group": "C2/c", "cell": {"a": 8.932, "b": 6.544, "c": 7.684, "beta": 115.43}, "sites": [["Pa", "4e", 0, 0.4588, 0.25], ["Ta", "4a", 0, 0, 0], ["O", "4e", 0, 0.079, 0.25], ["O", "8f", 0.01, 0.3001, 0.9669], ["O", "8f", 0.2472, 0.0225, 0.6267]]}}, "values": {"formation_energy_eV_per_atom": -3.491, "energy_above_hull_meV_per_atom": 0, "cohesive_energy_eV_per_atom": 7.57, "band_gap_eV": 3.18, "gap_is_direct": false, "least_direct_gap_eV": 3.19, "density_g_per_cm3": 8.23, "volume_Å3_per_atom": 14.18, "magnetic_order": "none", "formation_energy_with_spin_orbit_eV_per_atom": -3.502, "band_gap_with_spin_orbit_eV": 3.06, "least_direct_gap_with_spin_orbit_eV": 3.06, "dimensions_of_bonding": 3, "is_polar": false, "nearest_neighbours_Å": {"Ta–O": 1.97, "Pa–O": 2.03}, "neighbours": {"Pa": "7 O at 2.03 to 2.47 Å [distorted PaO₇ pentagonal bipyramid]", "Ta": "6 O (4 at 1.97 and 2 at 1.98 Å) [TaO₆ octahedron, angles 83 to 97°]", "O1": "2 Ta at 1.97 Å (150° apart) and 1 Pa at 2.47 Å", "O2": "1 Ta at 1.97 Å and 2 Pa at 2.26 and 2.43 Å", "O3": "1 Ta at 1.98 Å and 1 Pa at 2.03 Å"}, "shortest_distances_of_other_pairs_Å": {"Pa–Ta": 3.54, "Ta–Ta": 3.82, "Pa–Pa": 3.85}, "lowest_mixture_of_other_formulas": [{"formula": "PaTa3O10", "space_group": "Fddd", "share_of_atoms": 0.667, "formation_energy_eV_per_atom": -3.299, "structure_is_by_analogy": true}, {"formula": "Pa2O5", "space_group": "R-3m", "share_of_atoms": 0.333, "formation_energy_eV_per_atom": -3.848, "structure_is_from": "our own calculations"}], "energy_above_that_mixture_meV_per_atom": -9}, "notes_on_the_results": {"notes": ["Through its 7 O, Pa shares edges with 2 Pa and 2 Ta, and corners with 4 Ta. Through its 6 O, Ta shares edges with 2 Pa, and corners with 4 Pa and 2 Ta (Ta–O–Ta 150°).", "The relaxed crystal is itself among the listed phases, one from Alexandria.", "No moments survive from a start with parallel spins.", "The band gap is indirect, from a point near k = (0, 0.39, 0) to Γ. The least direct gap lies at Γ. Here k is in the reciprocal axes of the conventional cell."]}, "run_times": {"relaxation_and_ground_state": ["r²SCAN single point, 3 runs (14 atoms): from 10 s (32 k-points) to 40 s (245 k-points) on 4 vCPUs (Intel Xeon), summing to 71 s.", "r²SCAN relaxation (14 atoms, 48 k-points, 7 steps): 20 s on 16 vCPUs (AMD EPYC).", "r²SCAN single point with band energies, 2 runs (14 atoms, 63 k-points): 7 s (bands at 20 k-points) and 70 s (bands at 104 k-points) on 4 vCPUs (AMD EPYC).", "r²SCAN+SOC single point with band energies (14 atoms, 32 k-points, bands at 12 k-points): 69 s on 4 vCPUs (Intel Xeon 6975P-C).", "r²SCAN+SOC single point with band energies (14 atoms, 32 k-points, with a search for the band edges over many further k-points): 4.1 min on 16 vCPUs (AMD EPYC).", "Together these used 85 vCPU-minutes."]}}